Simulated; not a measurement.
{"material": "Zr(0001) on TiO₂(101) (rutile structure)", "family": "metal films on ceramics with which they would react", "design": {"metal": "Zr(0001)", "substrate": "TiO2(101)"}, "interface": "Zr(0001) on TiO₂(101) (rutile structure)", "metal_structure": "hcp", "model": "A clean film on a clean face, at 0 K. It is strained to a common cell with at least six of its atoms to a layer, and never to a smaller one or a multiple of that, even where the two lattices match, so it usually meets the face at many different sites. The work of adhesion is the work to part them, or twice the metal's surface energy if that is less. The contact angle follows from it by the Young–Dupré equation.", "method": "r²SCAN+rVV10 with PAW at 450 eV, in the DFT code. The learned potential PET-MAD searched for the face's reconstruction and the film's placing, and DFT relaxed the lowest that it found, with the ceramic's lower half held and the film's outer layers rigid. There is no dipole correction. Each material's crystal and surface energy, and an insulator's band edges, were calculated once beforehand, and aren't among this design's timed runs.", "check_against_measurements": {"summary": "This method failed its check. On 45 pairs that would react, changes in the work of adhesion were 1.3 J/m² from those of liquid drops, mostly read at second hand, where 0.45 was allowed and predicting none gives 0.94. Under half of the large changes had the right sign. The drops' works were divided by 0.78, for temperature. A real drop lies on the products of its reaction, while this film lies on the unreacted crystal. The angle was not scored, and the height and any barrier are unchecked.", "properties": {}}, "warnings": ["A barrier below about 1 eV may be no barrier at all, since r²SCAN's Fermi level stops near its own conduction edge, which lies up to 0.8 eV below HSE06's.", "There is no Hubbard U, and no spin unless the metal is a magnet, so electrons that pass to the oxide's cations are poorly described."], "work_of_adhesion_J_per_m2": 3.28, "work_to_part_J_per_m2": 3.28, "work_to_part_before_sides_relax_J_per_m2": 6.5, "work_to_part_by_PET_MAD_J_per_m2": 3.16, "given_back_as_sides_relax_J_per_m2": {"film": 0.34, "ceramic": 2.88}, "contact_angle_degrees": 47, "metal_surface_energy_J_per_m2": 1.95, "ceramic_surface_energy_mean_of_both_faces_J_per_m2": 1.44, "first_layer_above_highest_ceramic_atom_angstrom": 1.2, "first_layer_to_nearest_ceramic_atom": {"Zr–O": {"least_angstrom": 2.16, "mean_angstrom": 2.19, "film_atoms": 8, "film_atoms_near_the_least": 8, "near_means_within_angstrom": 0.35}, "Zr–Ti": {"least_angstrom": 2.85, "mean_angstrom": 2.94, "film_atoms": 8, "film_atoms_near_the_least": 8, "near_means_within_angstrom": 0.35}}, "in_the_top_angstrom_of_a_cell_of_the_bare_face": "2 O and 2 Ti", "area_angstrom2": 75.0, "film_principal_strains": [0.0631, -0.0266], "angle_as_laid_between_film_shortest_in_plane_bond_and_face_shortest_repeat_degrees": 0.0, "k_mesh": [5, 2, 1], "electron_barrier_with_HSE06_edges_eV": 0.23, "ceramic_HSE06_gap_on_its_mesh_eV": 3.39, "barrier_range_over_the_middle_atoms_eV": 0.99, "barrier_definition": "The bulk's HSE06 conduction edge, lined up on the electrostatic potential at the slab's middle atoms, less the slab's r²SCAN+rVV10 Fermi level. The range is the span of those atoms' line-ups. That span is between single sites of a thin, relaxed slab, and isn't the mean's error. In 173 test designs the innermost atoms alone moved the mean by at most about 0.25 eV.", "bulk_HSE06_and_r2SCAN_edges_seconds_on_16_CPUs": 7, "structure_relaxed_by_PET_MAD": {"cell_angstrom": [[-5.452, 0.0, 0.0], [0.0, -13.75, 0.0], [0.0, 0.0, 29.089]], "elements": ["O", "O", "O", "O", "O", "O", "Ti", "Ti", "Ti", "Ti", "Ti", "Ti", "O", "O", "O", "O", "O", "O", "O", "O", "O", "O", "O", "O", "Ti", "Ti", "Ti", "Ti", "Ti", "Ti", "O", "O", "O", "O", "O", "O", "O", "O", "O", "O", "O", "O", "Ti", "Ti", "Ti", "Ti", "Ti", "Ti", "O", "O", "O", "O", "O", "O", "O", "O", "O", "O", "O", "O", "Ti", "Ti", "Ti", "Ti", "Ti", "Ti", "O", "O", "O", "O", "O", "O", "Zr", "Zr", "Zr", "Zr", "Zr", "Zr", "Zr", "Zr", "Zr", "Zr", "Zr", "Zr", "Zr", "Zr", "Zr", "Zr", "Zr", "Zr", "Zr", "Zr", "Zr", "Zr", "Zr", "Zr", "Zr", "Zr", "Zr", "Zr", "Zr", "Zr", "Zr", "Zr"], "positions_angstrom": [[-4.374, -5.907, 5.5], [-4.374, -1.323, 5.5], [-4.374, -10.49, 5.5], [-1.648, -5.552, 5.5], [-1.648, -0.968, 5.5], [-1.648, -10.135, 5.5], [-3.099, -9.409, 6.308], [-3.099, -4.825, 6.308], [-3.099, -0.242, 6.308], [-0.374, -6.633, 6.308], [-0.374, -2.05, 6.308], [-0.374, -11.216, 6.308], [-2.025, -7.781, 6.947], [-2.025, -3.198, 6.947], [-2.025, -12.364, 6.947], [-4.751, -8.261, 6.947], [-4.751, -3.677, 6.947], [-4.751, -12.844, 6.947], [-0.508, -5.957, 7.987], [-0.508, -1.374, 7.987], [-0.508, -10.54, 7.987], [-3.234, -5.501, 7.987], [-3.234, -0.918, 7.987], [-3.234, -10.084, 7.987], [-4.836, -9.01, 8.648], [-4.836, -4.426, 8.648], [-4.836, -13.593, 8.648], [-2.11, -7.032, 8.649], [-2.11, -2.449, 8.649], [-2.11, -11.615, 8.649], [-3.622, -7.772, 9.462], [-3.622, -3.189, 9.462], [-3.622, -12.355, 9.462], [-0.896, -8.27, 9.462], [-0.896, -3.686, 9.462], [-0.896, -12.853, 9.462], [-2.154, -5.88, 10.325], [-2.085, -1.466, 10.544], [-2.161, -10.531, 10.562], [-4.887, -5.513, 10.559], [-4.812, -0.827, 10.534], [-4.88, -10.163, 10.321], [-0.896, -9.305, 11.149], [-1.051, -4.672, 11.197], [-1.051, -0.068, 11.214], [-3.624, -6.738, 11.146], [-3.779, -2.223, 11.211], [-3.776, -11.372, 11.192], [-4.634, -8.268, 11.933], [-5.316, -3.241, 12.02], [-5.388, -12.257, 12.051], [-1.912, -7.779, 11.932], [-2.67, -3.784, 12.052], [-2.59, -12.8, 12.024], [-3.893, -6.285, 13.084], [-3.279, -1.471, 12.944], [-3.492, -10.614, 13.06], [-0.773, -5.426, 13.053], [-0.55, -0.817, 12.943], [-1.16, -9.758, 13.083], [-3.047, -8.703, 13.26], [-4.238, -4.401, 13.363], [-4.213, -13.545, 13.19], [-5.771, -7.34, 13.26], [-6.942, -2.495, 13.187], [-6.968, -11.637, 13.368], [-1.983, -7.413, 14.551], [-2.632, -3.54, 14.632], [-2.824, -12.702, 14.607], [-4.715, -8.625, 14.555], [-5.549, -3.337, 14.602], [-5.362, -12.484, 14.636], [-9.299, -7.068, 15.77], [-6.716, -5.301, 15.187], [-9.444, -10.727, 15.192], [-6.574, -8.96, 15.778], [-9.539, -13.826, 16.048], [-6.806, -12.203, 16.187], [-9.525, -17.581, 16.188], [-6.81, -15.953, 16.04], [-6.042, -7.064, 18.234], [-8.766, -5.639, 18.534], [-6.047, -10.397, 18.537], [-8.775, -8.964, 18.234], [-6.202, -14.062, 18.497], [-9.018, -12.23, 18.443], [-6.292, -17.549, 18.44], [-8.926, -15.715, 18.495], [-9.614, -7.144, 21.02], [-6.888, -5.425, 21.02], [-9.614, -10.581, 21.02], [-6.888, -8.862, 21.02], [-9.614, -14.019, 21.02], [-6.888, -12.3, 21.02], [-9.614, -17.456, 21.02], [-6.888, -15.738, 21.02], [-5.979, -7.144, 23.589], [-8.705, -5.425, 23.589], [-5.979, -10.581, 23.589], [-8.705, -8.862, 23.589], [-5.979, -14.019, 23.589], [-8.705, -12.3, 23.589], [-5.979, -17.456, 23.589], [-8.705, -15.738, 23.589]]}, "structure_relaxed_by_DFT": {"cell_angstrom": [[-5.452, 0.0, 0.0], [0.0, -13.75, 0.0], [0.0, 0.0, 29.089]], "elements": ["O", "O", "O", "O", "O", "O", "Ti", "Ti", "Ti", "Ti", "Ti", "Ti", "O", "O", "O", "O", "O", "O", "O", "O", "O", "O", "O", "O", "Ti", "Ti", "Ti", "Ti", "Ti", "Ti", "O", "O", "O", "O", "O", "O", "O", "O", "O", "O", "O", "O", "Ti", "Ti", "Ti", "Ti", "Ti", "Ti", "O", "O", "O", "O", "O", "O", "O", "O", "O", "O", "O", "O", "Ti", "Ti", "Ti", "Ti", "Ti", "Ti", "O", "O", "O", "O", "O", "O", "Zr", "Zr", "Zr", "Zr", "Zr", "Zr", "Zr", "Zr", "Zr", "Zr", "Zr", "Zr", "Zr", "Zr", "Zr", "Zr", "Zr", "Zr", "Zr", "Zr", "Zr", "Zr", "Zr", "Zr", "Zr", "Zr", "Zr", "Zr", "Zr", "Zr", "Zr", "Zr"], "positions_angstrom": [[-4.374, -5.907, 5.5], [-4.374, -1.323, 5.5], [-4.374, -10.49, 5.5], [-1.648, -5.552, 5.5], [-1.648, -0.968, 5.5], [-1.648, -10.135, 5.5], [-3.099, -9.409, 6.308], [-3.099, -4.825, 6.308], [-3.099, -0.242, 6.308], [-0.374, -6.633, 6.308], [-0.374, -2.05, 6.308], [-0.374, -11.216, 6.308], [-2.025, -7.781, 6.947], [-2.025, -3.198, 6.947], [-2.025, -12.364, 6.947], [-4.751, -8.261, 6.947], [-4.751, -3.677, 6.947], [-4.751, -12.844, 6.947], [-0.508, -5.957, 7.987], [-0.508, -1.374, 7.987], [-0.508, -10.54, 7.987], [-3.234, -5.501, 7.987], [-3.234, -0.918, 7.987], [-3.234, -10.084, 7.987], [-4.836, -9.01, 8.648], [-4.836, -4.426, 8.648], [-4.836, -13.593, 8.648], [-2.11, -7.032, 8.649], [-2.11, -2.449, 8.649], [-2.11, -11.615, 8.649], [-3.622, -7.772, 9.462], [-3.622, -3.189, 9.462], [-3.622, -12.355, 9.462], [-0.896, -8.27, 9.462], [-0.896, -3.686, 9.462], [-0.896, -12.853, 9.462], [-2.129, -5.894, 10.33], [-2.084, -1.461, 10.511], [-2.141, -10.541, 10.517], [-4.866, -5.501, 10.52], [-4.81, -0.832, 10.51], [-4.856, -10.148, 10.33], [-0.897, -9.311, 11.132], [-1.037, -4.658, 11.187], [-1.04, -0.075, 11.181], [-3.622, -6.732, 11.134], [-3.767, -2.216, 11.181], [-3.763, -11.384, 11.187], [-4.671, -8.223, 11.955], [-5.266, -3.249, 12.035], [-5.334, -12.302, 12.036], [-1.946, -7.818, 11.955], [-2.61, -3.741, 12.037], [-2.54, -12.792, 12.035], [-3.86, -6.188, 13.027], [-3.281, -1.459, 12.923], [-3.51, -10.628, 13.057], [-0.786, -5.414, 13.056], [-0.555, -0.831, 12.923], [-1.132, -9.859, 13.016], [-3.071, -8.743, 13.256], [-4.17, -4.361, 13.348], [-4.162, -13.546, 13.201], [-5.798, -7.3, 13.256], [-6.888, -2.494, 13.201], [-6.897, -11.68, 13.346], [-2.05, -7.399, 14.524], [-2.665, -3.585, 14.596], [-2.846, -12.72, 14.599], [-4.778, -8.644, 14.525], [-5.57, -3.32, 14.599], [-5.393, -12.448, 14.594], [-9.357, -7.106, 15.761], [-6.715, -5.343, 15.218], [-9.441, -10.693, 15.22], [-6.632, -8.923, 15.781], [-9.574, -13.813, 16.044], [-6.844, -12.218, 16.172], [-9.569, -17.569, 16.173], [-6.846, -15.97, 16.041], [-6.05, -7.079, 18.248], [-8.769, -5.646, 18.451], [-6.05, -10.388, 18.457], [-8.788, -8.935, 18.258], [-6.203, -14.046, 18.463], [-9.018, -12.199, 18.42], [-6.291, -17.575, 18.423], [-8.927, -15.731, 18.463], [-9.571, -7.156, 20.964], [-6.845, -5.438, 20.964], [-9.571, -10.594, 20.964], [-6.845, -8.875, 20.964], [-9.571, -14.032, 20.964], [-6.845, -12.313, 20.964], [-9.571, -17.469, 20.964], [-6.845, -15.75, 20.964], [-5.937, -7.157, 23.533], [-8.662, -5.438, 23.533], [-5.937, -10.594, 23.533], [-8.662, -8.875, 23.533], [-5.937, -14.032, 23.533], [-8.662, -12.313, 23.533], [-5.937, -17.469, 23.533], [-8.662, -15.75, 23.533]]}, "notes_on_the_results": {"warnings": ["The ceramic's top, from which the height is taken, is at its highest O, and 0.21 Å above the bare face's. Of the atoms in its outer 1 Å, 6 of 6 O have risen by 0.14 to 0.21 Å and 6 of 6 Ti have sunk by 0.23 to 0.38 Å.", "The ceramic itself would cleave for less than the work of adhesion, at 2.88 J/m².", "By PET-MAD's energies of known phases, these two would react, by 0.38 eV an atom. This is their contact before any new phase has grown."]}, "run_times": ["search of a film's placings with PET-MAD (104 atoms): 170 s on 16 vCPUs (AMD EPYC).", "r²SCAN+rVV10 relaxation of a slab, 5 runs (32 to 104 atoms): 50 to 1,294 s each on 16 vCPUs (Intel Xeon).", "r²SCAN+rVV10 levels of a slab (104 atoms): 128 s on 16 vCPUs (AMD EPYC)."]}